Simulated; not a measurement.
{"formula": "HfFe2", "space_group": "Fd-3m", "property": "surface energy and work function", "of": {"face": "(1 0 0)", "terminations": ["Hf, with 2 Fe at 0.88 Å beneath it as cut", "2 Fe, with Hf at 0.88 Å beneath it as cut"]}, "method": {"name": "r²SCAN on a slab", "program": "dft", "known_error": "In our r²SCAN tests on four faces of Fe and Ni, work functions were 0.25 to 1.0 eV too low, and Fe's mean surface energy matched measurement; other magnets' are untested."}, "notes": ["Those differ slightly, which adds to the error of any difference between the runs, and can by itself fail a check.", "The slab was started in the crystal's magnetic order, and no other was tried at the face.", "The surface stress is rough: in our test on one face of a metal, it went from 0.8 to 1.9 N/m with the mesh and the thickness.", "The moments are sizes, for each element's outermost atoms, however deep those lie. Each is within a sphere whose radius is about 0.4 of its atom's shortest bond, so a change in that bond at the face changes the value by that alone.", "The cut breaks 40.5 Hf–Fe (2.91 Å), 16.2 Fe–Fe (2.49 Å) and 8.1 Hf–Hf (3.04 Å) bonds per nm², for the two new faces together.", "The slab's two sides differ, so its energy and stress are their means, and any pair of numbers is in the order of the terminations.", "The slab is bare and stoichiometric. A learned potential (PET-OMat) chose its cut and starting positions, from which r²SCAN relaxed it, with its middle held. A reconstruction may have been missed, and no other thickness was tried.", "The values leave out spin–orbit coupling.", "The remaining notes are on the crystal's structure and ground state.", "r²SCAN can give a metal moments that are too large, or that the real one lacks, and can choose the wrong order."], "values": {"mean_surface_energy_J_per_m2": 2.75, "work_function_eV": [3.48, 3.92], "mean_tensile_surface_stress_averaged_over_directions_N_per_m": 1.5, "outer_atoms_move_out_from_slab_middle_A": [{"Hf": -0.16}, {"Fe": -0.12}], "moment_within_spheres_of_topmost_atoms_μB": [{"Hf": 0.61, "Fe": 2.71}, {"Hf": 0.6, "Fe": 2.83}], "their_moment_within_spheres_in_the_crystal_μB": [{"Hf": 0.57, "Fe": 2.46}, {"Hf": 0.57, "Fe": 2.46}]}, "structure": {"origin_choice": 2, "cell": {"a": 7.031}, "sites": [["Hf", "8a", 0.125, 0.125, 0.125], ["Fe", "16d", 0.5, 0.5, 0.5]], "relaxed_in": "r²SCAN", "starting_structure": "a calculated one from the Materials Project", "slab": {"atoms": 18, "thickness_A": 10.5, "surface_cell": {"a": 4.97, "b": 4.97, "gamma": 90.0}}}, "ground_state": {"method": "r²SCAN", "program": "dft", "energy_above_hull_meV_per_atom": 0, "magnetic_order": "ferrimagnetic"}, "notes_on_the_results": {"notes": ["Another cut of this face gives 2.74 J/m²."]}, "run_times": {"this_property": ["The learned potential PET-OMat, first guess at the structure, which DFT may not use (6 atoms): 7 s on 4 vCPUs (Intel Xeon).", "The learned potential PET-OMat, screening and relaxations of candidate slabs, 4 runs (at most 96 atoms): from 31 s (1 face) to 1.9 min (7 faces) on 16 vCPUs, summing to 4.5 min.", "r²SCAN relaxation in a fixed cell, 6 runs (spin-polarised, cell with vacuum): from 45 s (18 atoms, 64 k-points, 4 steps) to 4.6 min (36 atoms, 40 k-points, 5 steps) on 16 vCPUs (AMD EPYC), summing to 16 min.", "r²SCAN single point, 10 runs (spin-polarised): from 59 s (18 atoms, 121 k-points, cell with vacuum) to 12 min (60 atoms, 44 k-points, cell with vacuum) on 16 vCPUs, summing to 37 min.", "r²SCAN single point, 3 runs (6 atoms, spin-polarised): from 2.1 min (2,299 k-points) to 3.7 min (2,376 k-points) on 4 vCPUs (AMD EPYC), summing to 8.0 min.", "r²SCAN relaxation in a fixed cell (60 atoms, 24 k-points, spin-polarised, cell with vacuum, 7 steps): 1.9 h on 16 vCPUs (AMD EPYC).", "Together these used 47 vCPU-hours.", "These runs were for 7 cuts of its faces together."]}}